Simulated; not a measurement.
{"formula": "NiSO4", "space_group": "P2_1/m", "property": "altermagnetism and spin splitting", "method": {"name": "r²SCAN+U+rVV10 (U = 2.4 eV on Ni)", "program": "dft", "known_error": "Its classing of a given order agreed with a second analysis for all 137 antiferromagnets in our tests, and r²SCAN overstated the largest splitting by 40% in the one metal that we set against photoemission (Yang et al., arXiv:2405.12575)."}, "notes": ["These values belong to the calculated collinear order, which may well not be the real one, and another order would have others.", "In the calculated order, spins are opposed in all of the Ni–Ni pairs at 3.28 Å and in none at 4.55 Å. The real crystal's pattern can be another.", "The remaining notes are on the crystal's structure and ground state.", "In our tests on oxides of divalent Mn or Ni, the gap in r²SCAN with a U was mostly too narrow, by up to 1.8 eV.", "r²SCAN+U+rVV10 can choose the wrong magnetic order, or give one to a crystal that really has none."], "caution": "Some of these results are doubtful; see the notes after them.", "structure": {"cell": {"a": 4.548, "b": 6.551, "c": 4.669, "beta": 99.59}, "sites": [["Ni", "2a", 0, 0, 0], ["S", "2e", 0.3856, 0.25, 0.8233], ["O", "2e", 0.2809, 0.25, 0.1184], ["O", "2e", 0.718, 0.25, 0.857], ["O", "4f", 0.2638, 0.0602, 0.6845]], "relaxed_in": "r²SCAN+U+rVV10 (U = 2.4 eV on Ni)", "starting_structure": "a calculated one from the Open Quantum Materials Database"}, "values": {"is_altermagnet": true, "largest_spin_moment_within_a_sphere_μB": 1.72, "wave_type": "d", "mean_splitting_in_the_top_1_eV_of_filled_states_eV": 0.048, "mean_splitting_in_the_bottom_1_eV_of_empty_states_eV": 0.006, "largest_splitting_in_those_filled_states_eV": 0.247, "is_clearly_below_other_sorts_of_order": false, "best_other_order_less_best_altermagnet_meV_per_magnetic_atom": 0.0}, "measured": ["Measured on NiSO4 (CrVO4 type, Cmcm): ordered moment 2.1 μB (for Ni, neutron diffraction).", "Measured on NiSO4 (orthorhombic, Cmcm): ordered moment 2.1 μB (for Ni, 4.2 K)."], "ground_state": {"method": "r²SCAN+U+rVV10", "program": "dft", "energy_above_hull_meV_per_atom": 122, "magnetic_order": "antiferromagnetic"}, "notes_on_the_results": {"notes": ["It is an altermagnet, of d-wave type. No translation or inversion takes one spin's atoms to the other's, but a twofold screw rotation does. So the two spins' bands are split, with a sign that changes across two surfaces through Γ. Of the orders that were searched, the best that isn't an altermagnet lies within 0.5 meV per Ni of it, which is too close to rank. That compares the best order of each sort on the structure and k-points of the search's rougher runs, and so leaves out what each gains by relaxing. An order that alternates from cell to cell is no altermagnet. For each of the 7 distinct ways to double the cell, the one that is most like this order was also run, with no atom moved from this order's own relaxed structure. The lowest of those, which alternates across the (001) planes, lies within 0.5 meV per Ni of it, which is too close to rank. The energy that is given for the best other order counts the lowest of the doubled cells too.", "The splittings leave out spin–orbit coupling, and are between each band and the same band of the other spin at its k-point. A mean splitting is over a mesh of 1,009 k-points that is skewed to keep off the planes where symmetry allows no splitting. The largest splitting found in the top 1 eV of the filled states is 0.25 eV, between −1.22 and −0.97 eV from the valence top, at a point near k = (0.14, 0.3, 0.25). Bands are paired in order of energy, which understates a splitting where they cross. Here k is in the reciprocal axes of the conventional cell.", "The remaining notes are on the crystal's structure and ground state.", "The crystal lies 122 meV per atom above another structure of this formula, a measured one (COD 2310561) in space group Cmcm."]}, "run_times": {"this_property": ["r²SCAN+U+rVV10 single point with band energies (12 atoms, 288 k-points, bands at 504 k-points, spin-polarised): 44 s on 16 vCPUs (Intel Xeon).", "r²SCAN+U+rVV10 single point, 8 runs (spin-polarised): from 11 s to 33 s (both of those: 24 atoms, 80 k-points) on 16 vCPUs, summing to 2.7 min.", "Together these used 55 vCPU-minutes."]}}